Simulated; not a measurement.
{"formula": "GeMoO4", "space_group": "I4_1md", "property": "electronic permittivity and Born charges", "method": {"name": "HSE06 perturbation theory, with the ions held, on the structure from r²SCAN+U (U = 2.7 eV on Mo), in its magnetic order", "program": "dft", "known_error": "In our tests of HSE06 on 15 magnetic insulators, beside four in which it gave no value or didn't finish, the electronic permittivity was typically 6% from the measured one, and no crystal's mean error was much over 10%, except in two compounds of Eu, whose values were 20 and 51% too high, but no tested crystal had a moment on a 4d or 5d metal."}, "notes": ["The indices and the reflectance, at normal incidence, hold well below the gap and above the vibrations, and the polarisability is by Clausius and Mossotti's relation. A single permittivity is a mean over directions, and the single index and the reflectance follow from the mean electronic permittivity. The principal indices are listed lowest first, and the birefringence is their spread.", "Tensors have x along a and y in the plane of a and b, and a Born tensor is that of the atom at its site's listed position, with a row for each direction of the field. An element's sites are numbered in the structure's order.", "The structure's stability wasn't tested in HSE06.", "The remaining notes are on the crystal's structure and ground state.", "The gap in r²SCAN+U may be too narrow, but a U on Mo or W can also open a gap in a crystal that is really a metal.", "r²SCAN+U can choose the wrong magnetic order, or give one to a crystal that really has none."], "caution": "Some of these results are doubtful; see the notes after them.", "structure": {"cell": {"a": 6.404, "c": 6.113}, "sites": [["Ge", "4a", 0, 0, 0], ["Mo", "4a", 0, 0, 0.4978], ["O", "8b", 0, 0.304, 0.0169], ["O", "8b", 0, 0.3067, 0.485]], "relaxed_in": "r²SCAN+U (U = 2.7 eV on Mo)", "starting_structure": "a calculated one from the Alexandria database"}, "values": {"electronic_permittivity": 6.92, "refractive_index": 2.63, "principal_refractive_indices": [2.483, 2.702, 2.702], "birefringence": 0.219, "reflectance_below_the_gap": 0.202, "electronic_polarisability_Å3_per_formula_unit": 9.93, "electronic_permittivity_tensor": [[7.3, 0, 0], [0, 7.3, 0], [0, 0, 6.16]], "born_charges_e": [{"site": "Ge", "mean": 4.64, "tensor": [[4.45, 0, 0], [0, 4.49, 0], [0, 0, 4.97]]}, {"site": "Mo", "mean": 5.27, "tensor": [[3.09, 0, 0], [0, 8.08, 0], [0, 0, 4.64]]}, {"site": "O1", "mean": -2.26, "tensor": [[-1.43, 0, 0], [0, -2.73, -0.11], [0, 0.42, -2.63]]}, {"site": "O2", "mean": -2.69, "tensor": [[-1.19, 0, 0], [0, -4.7, -0.15], [0, -0.14, -2.17]]}]}, "ground_state": {"method": "r²SCAN+U", "program": "dft", "energy_above_hull_meV_per_atom": 32, "magnetic_order": "ferromagnetic"}, "notes_on_the_results": {"notes": ["Where the gap without exact exchange is narrow or closed, as it is here, HSE06's electronic permittivity can be far off.", "The remaining notes are on the crystal's structure and ground state.", "The gap depends on the magnetic order: on the k-points of the final runs in r²SCAN+U, an order with opposed spins at +10.7 meV per Mo has a gap about 0.5 eV wider than the given order's."]}, "run_times": {"this_property": ["HSE06 single point (12 atoms, 4×4×4 k-mesh, spin-polarised): 57 s on 16 vCPUs (AMD EPYC).", "HSE06 DFPT permittivity and Born charges with their ground state (12 atoms, 4×4×4 k-mesh, 6×6×6 k-mesh for the field's response in a reduced basis, 8×8×8 k-mesh for the sum of the electric susceptibility, 3×3×3 k-mesh for the exact exchange in that response, spin-polarised): 15 min on 32 vCPUs (AMD EPYC).", "Together these used 8.4 vCPU-hours."]}}